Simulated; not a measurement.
{"formula": "Y2AsSe", "space_group": "I4_1/amd", "property": "optical response and colour of a metal", "method": {"name": "r²SCAN", "program": "dft", "known_error": "In our tests on 21 metals, its reflectance near 633 nm missed the measured one by 4 percentage points in the median, but by 19 to 28 in copper, TiN and AuAl₂, and in an earlier test by 38 in VN."}, "notes": ["The spectrum is that of independent particles, without local fields or spin–orbit coupling. The free electrons' damping isn't calculated, but taken as 0.1 eV. The transitions between bands are smeared by 0.1 eV, and their lifetimes, which would smooth peaks and dips, are left out.", "A reflectance is a flat surface's at normal incidence, and the colour is that of its mirror reflection in daylight. They and ε are means over polarisations. The film is free-standing and has that mean ε, and the sunlight is AM1.5G. The sphere is far smaller than the wavelength, and a value for a range is a mean over photon energy. The dip is the lowest clear local minimum from 390 to 750 nm, and its place is only rough.", "The lowest plasmon is taken as the first energy at which ε₁ rises through zero with an ε₂ under 2, or under 5 if that zero is sharp. The strongest peak of energy loss can lie far higher."], "values": {"unscreened_plasma_energy_of_free_electrons_eV": 4.67, "least_unscreened_plasma_energy_over_polarisations_eV": 4.11, "polarisation_of_plasmon_and_onset": "across c", "lowest_plasmon_eV": 1.7, "interband_onset_eV": null, "width_of_clear_window_above_plasmon_eV": 0.38, "reflectance_percent": {"450 nm": 25, "550 nm": 20, "633 nm": 8, "650 nm": 6}, "permittivity_at_633_nm": {"ε1": 3.0, "ε2": 0.92}, "dip_in_reflectance": {"wavelength_nm": 680, "reflectance_percent": 4}, "interband_ε2": {"0.5 eV": 18, "0.75 eV": 5.6, "1 eV": 2.4, "1.25 eV": 1.2, "1.5 eV": 0.79, "2 eV": 0.67, "3 eV": 5.7, "5 eV": 7.9}, "colour_CIELAB": {"L*": 50, "a*": -10, "b*": -12, "C*": 16}, "sunlight_absorbed_by_an_opaque_piece_percent": 52, "daylight_through_a_10_nm_film_percent": 75, "width_of_hyperbolic_range_eV": 0.0, "absorption_of_a_small_sphere_in_water_um2_per_um3": {"400 to 700 nm": 8.0, "700 to 1350 nm": 28}, "mean_interband_ε2_from_800_to_2500_nm": 4.2}, "structure": {"origin_choice": 2, "cell": {"a": 5.784, "c": 11.619}, "sites": [["Y", "8e", 0, 0.25, 0.1188], ["As", "4a", 0, 0.75, 0.125], ["Se", "4b", 0, 0.25, 0.375]], "relaxed_in": "r²SCAN", "starting_structure": "a guess, made by putting other elements into another crystal's structure, and relaxing or resizing it with learned potentials"}, "ground_state": {"method": "r²SCAN", "program": "dft", "energy_above_hull_meV_per_atom": 0, "magnetic_order": "none"}, "notes_on_the_results": {"notes": ["The free electrons' plasma energy is 4.67 eV (4.9 across c and 4.1 along c). The plasmon is given for light polarised across c, where the crystal conducts best. With the transitions between bands, the lowest plasmon lies at 1.70 eV, where that polarisation's ε₁ rises through zero and ε₂, with the free electrons' part, is 0.89. By axis, the lowest plasmons are: 1.70 eV across c and 1.74 eV along c.", "Up to 8 eV, the mean ε₂ of the transitions between bands has a local peak of 8.2 at 6.3 eV. For light polarised across c, the ε₂ of the transitions between bands is already over 1 at 0.3 eV, the lowest energy that is looked at, so no onset is given. But it falls under 1 higher up. Counting only energies below 5 eV, it stays there longest from 0.85 eV, and that stretch ends at 2.08 eV. It stays under 1 from the plasmon up to 2.08 eV, which is a clear window of 0.38 eV.", "Between 0.5 and 5 eV, a small sphere of it in water absorbs with its most prominent peak at 1.47 eV, where its cross-section for each volume is 115 μm² per μm³ and ε is −3.5 + 1.1i for the polarisation that absorbs most. The sphere's plasmon needs ε₁ near −3.5 and a small ε₂.", "From 6.97 eV to 7.06 eV, ε₁ is negative for one polarisation and positive for another. But to count as hyperbolic it has to be larger in size than ε₂ in both, and no such range is 0.05 eV wide. Within that stretch it comes nearest at 7.00 eV, where ε is 0.06 + 6.6i across c and −0.85 + 7.0i along c."]}, "run_times": {"this_property": ["r²SCAN single point with independent-particle optics (8 atoms, 392 k-points, 196-point k-mesh for the optics, 131 bands, k·p interpolation between the k-points): 56 s on 4 vCPUs (AMD EPYC)."]}}